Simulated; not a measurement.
{"formula": "TiGeO3", "space_group": "I4/m", "property": "shifts of the vibrations at Γ with pressure", "method": {"name": "harmonic modes at Γ, from force constants by displacements in r²SCAN+U+rVV10, in cells with 2% less and more volume, with the shape and atoms relaxed", "program": "The DFT code, with our own scripts for the modes and their slopes", "known_error": "In our tests on 14 insulators without moments, half of 62 measured slopes, all under 10 cm⁻¹ per GPa, were met within 0.4, and nine in ten within 1.1."}, "notes": ["A Grüneisen parameter is −d ln ν/d ln V, and a slope is that times the frequency over the bulk modulus, both at zero pressure and 0 K.", "A line whose frequency is imaginary or zero is given no shift.", "In our tests, two codes' Grüneisen parameters differed by up to 0.15 for lines above 170 cm⁻¹, and mostly by up to 0.4 for those from 90 to 150, and none under 90 was compared. For a line near 90 cm⁻¹ that pressure softens fast, they were −5.9 and −4.4.", "Polar modes are taken at their transverse frequencies.", "A negative frequency is an imaginary one.", "The remaining notes are on the crystal's structure and ground state.", "In our tests on oxides, the gap in r²SCAN with a U missed measured ones by 0.5 eV on average, and was about as often too wide as too narrow."], "caution": "Some of these results are doubtful; see the notes after them.", "structure": {"cell": {"a": 12.173, "c": 3.691}, "sites": [["Ti", "8h", 0.0351, 0.3535, 0], ["Ge", "8h", 0.3118, 0.3607, 0], ["O", "8h", 0.0547, 0.763, 0], ["O", "8h", 0.1048, 0.5259, 0], ["O", "8h", 0.1744, 0.2959, 0]], "relaxed_in": "r²SCAN+U+rVV10 (U = 1.4 eV on Ti)", "starting_structure": "a guess, made by putting other elements into another crystal's structure, and relaxing or resizing it with learned potentials"}, "values": {"highest_mode_slope_cm-1_per_GPa": null, "highest_mode_gruneisen_parameter": null, "least_gruneisen_parameter_of_modes_from_50_cm-1": null, "modes": [{"frequency_cm-1": -177, "symmetry": "Au", "allowed_in": "infrared", "gruneisen_parameter": null, "slope_cm-1_per_GPa": null, "kinetic_energy_and_motion": "Ge 47%, O 47%; stretches Ge–O"}, {"frequency_cm-1": -159, "symmetry": "Bu", "allowed_in": "neither Raman nor infrared", "gruneisen_parameter": null, "slope_cm-1_per_GPa": null, "kinetic_energy_and_motion": "Ge 68%, O 31%; stretches Ge–O"}, {"frequency_cm-1": -143, "symmetry": "Eg", "allowed_in": "Raman", "gruneisen_parameter": null, "slope_cm-1_per_GPa": null, "kinetic_energy_and_motion": "Ge 80%, O 19%; stretches Ge–O"}, {"frequency_cm-1": 78, "symmetry": "Ag", "allowed_in": "Raman", "gruneisen_parameter": null, "slope_cm-1_per_GPa": null, "kinetic_energy_and_motion": "Ge 78%"}, {"frequency_cm-1": 92, "symmetry": "Bg", "allowed_in": "Raman", "gruneisen_parameter": null, "slope_cm-1_per_GPa": null, "kinetic_energy_and_motion": "Ge 71%, Ti 20%"}, {"frequency_cm-1": 95, "symmetry": "Eu", "allowed_in": "infrared", "gruneisen_parameter": null, "slope_cm-1_per_GPa": null, "kinetic_energy_and_motion": "Ge 77%"}, {"frequency_cm-1": 135, "symmetry": "Bu", "allowed_in": "neither Raman nor infrared", "gruneisen_parameter": null, "slope_cm-1_per_GPa": null, "kinetic_energy_and_motion": "O 68%, Ge 30%"}, {"frequency_cm-1": 137, "symmetry": "Ag", "allowed_in": "Raman", "gruneisen_parameter": null, "slope_cm-1_per_GPa": null, "kinetic_energy_and_motion": "O 62%, Ge 34%"}, {"frequency_cm-1": 147, "symmetry": "Bg", "allowed_in": "Raman", "gruneisen_parameter": null, "slope_cm-1_per_GPa": null, "kinetic_energy_and_motion": "Ge 70%, O 20%"}, {"frequency_cm-1": 153, "symmetry": "Eg", "allowed_in": "Raman", "gruneisen_parameter": null, "slope_cm-1_per_GPa": null, "kinetic_energy_and_motion": "O 61%, Ti 25%"}, {"frequency_cm-1": 167, "symmetry": "Eu", "allowed_in": "infrared", "gruneisen_parameter": null, "slope_cm-1_per_GPa": null, "kinetic_energy_and_motion": "O 50%, Ge 38%"}, {"frequency_cm-1": 179, "symmetry": "Bg", "allowed_in": "Raman", "gruneisen_parameter": null, "slope_cm-1_per_GPa": null, "kinetic_energy_and_motion": "Ti 55%, O 42%"}, {"frequency_cm-1": 184, "symmetry": "Ag", "allowed_in": "Raman", "gruneisen_parameter": null, "slope_cm-1_per_GPa": null, "kinetic_energy_and_motion": "Ti 45%, Ge 31%, O 24%"}, {"frequency_cm-1": 194, "symmetry": "Au", "allowed_in": "infrared", "gruneisen_parameter": null, "slope_cm-1_per_GPa": null, "kinetic_energy_and_motion": "Ti 46%, O 46%"}, {"frequency_cm-1": 215, "symmetry": "Ag", "allowed_in": "Raman", "gruneisen_parameter": null, "slope_cm-1_per_GPa": null, "kinetic_energy_and_motion": "O 74%, Ti 17%"}, {"frequency_cm-1": 226, "symmetry": "Eu", "allowed_in": "infrared", "gruneisen_parameter": null, "slope_cm-1_per_GPa": null, "kinetic_energy_and_motion": "O 55%, Ti 39%"}, {"frequency_cm-1": 235, "symmetry": "Eg", "allowed_in": "Raman", "gruneisen_parameter": null, "slope_cm-1_per_GPa": null, "kinetic_energy_and_motion": "Ti 60%, O 38%"}, {"frequency_cm-1": 239, "symmetry": "Bu", "allowed_in": "neither Raman nor infrared", "gruneisen_parameter": null, "slope_cm-1_per_GPa": null, "kinetic_energy_and_motion": "Ti 58%, O 41%"}, {"frequency_cm-1": 250, "symmetry": "Bg", "allowed_in": "Raman", "gruneisen_parameter": null, "slope_cm-1_per_GPa": null, "kinetic_energy_and_motion": "O 52%, Ge 28%, Ti 20%"}, {"frequency_cm-1": 268, "symmetry": "Ag", "allowed_in": "Raman", "gruneisen_parameter": null, "slope_cm-1_per_GPa": null, "kinetic_energy_and_motion": "Ti 47%, O 41%"}, {"frequency_cm-1": 280, "symmetry": "Au", "allowed_in": "infrared", "gruneisen_parameter": null, "slope_cm-1_per_GPa": null, "kinetic_energy_and_motion": "O 98%"}, {"frequency_cm-1": 291, "symmetry": "Bg", "allowed_in": "Raman", "gruneisen_parameter": null, "slope_cm-1_per_GPa": null, "kinetic_energy_and_motion": "O 78%, Ti 17%"}, {"frequency_cm-1": 292, "symmetry": "Bu", "allowed_in": "neither Raman nor infrared", "gruneisen_parameter": null, "slope_cm-1_per_GPa": null, "kinetic_energy_and_motion": "O 63%, Ti 35%"}, {"frequency_cm-1": 294, "symmetry": "Eu", "allowed_in": "infrared", "gruneisen_parameter": null, "slope_cm-1_per_GPa": null, "kinetic_energy_and_motion": "O 73%, Ti 16%"}, {"frequency_cm-1": 306, "symmetry": "Eg", "allowed_in": "Raman", "gruneisen_parameter": null, "slope_cm-1_per_GPa": null, "kinetic_energy_and_motion": "O 91%"}, {"frequency_cm-1": 311, "symmetry": "Ag", "allowed_in": "Raman", "gruneisen_parameter": null, "slope_cm-1_per_GPa": null, "kinetic_energy_and_motion": "O 72%, Ge 17%"}, {"frequency_cm-1": 380, "symmetry": "Eu", "allowed_in": "infrared", "gruneisen_parameter": null, "slope_cm-1_per_GPa": null, "kinetic_energy_and_motion": "O 66%, Ti 26%"}, {"frequency_cm-1": 396, "symmetry": "Eu", "allowed_in": "infrared", "gruneisen_parameter": null, "slope_cm-1_per_GPa": null, "kinetic_energy_and_motion": "O 88%"}, {"frequency_cm-1": 414, "symmetry": "Bg", "allowed_in": "Raman", "gruneisen_parameter": null, "slope_cm-1_per_GPa": null, "kinetic_energy_and_motion": "O 84%"}, {"frequency_cm-1": 443, "symmetry": "Ag", "allowed_in": "Raman", "gruneisen_parameter": null, "slope_cm-1_per_GPa": null, "kinetic_energy_and_motion": "O 68%, Ti 18%"}, {"frequency_cm-1": 445, "symmetry": "Bg", "allowed_in": "Raman", "gruneisen_parameter": null, "slope_cm-1_per_GPa": null, "kinetic_energy_and_motion": "O 88%"}, {"frequency_cm-1": 451, "symmetry": "Eu", "allowed_in": "infrared", "gruneisen_parameter": null, "slope_cm-1_per_GPa": null, "kinetic_energy_and_motion": "O 63%, Ti 26%"}, {"frequency_cm-1": 459, "symmetry": "Bg", "allowed_in": "Raman", "gruneisen_parameter": null, "slope_cm-1_per_GPa": null, "kinetic_energy_and_motion": "O 59%, Ti 30%"}, {"frequency_cm-1": 521, "symmetry": "Au", "allowed_in": "infrared", "gruneisen_parameter": null, "slope_cm-1_per_GPa": null, "kinetic_energy_and_motion": "O 80%, Ti 20%; stretches Ti–O"}, {"frequency_cm-1": 526, "symmetry": "Ag", "allowed_in": "Raman", "gruneisen_parameter": null, "slope_cm-1_per_GPa": null, "kinetic_energy_and_motion": "O 90%"}, {"frequency_cm-1": 611, "symmetry": "Eg", "allowed_in": "Raman", "gruneisen_parameter": null, "slope_cm-1_per_GPa": null, "kinetic_energy_and_motion": "O 91%; stretches Ti–O"}, {"frequency_cm-1": 618, "symmetry": "Ag", "allowed_in": "Raman", "gruneisen_parameter": null, "slope_cm-1_per_GPa": null, "kinetic_energy_and_motion": "O 78%, Ti 21%; stretches Ti–O"}, {"frequency_cm-1": 676, "symmetry": "Eu", "allowed_in": "infrared", "gruneisen_parameter": null, "slope_cm-1_per_GPa": null, "kinetic_energy_and_motion": "O 73%, Ti 24%; stretches Ti–O"}, {"frequency_cm-1": 702, "symmetry": "Bu", "allowed_in": "neither Raman nor infrared", "gruneisen_parameter": null, "slope_cm-1_per_GPa": null, "kinetic_energy_and_motion": "O 96%; stretches Ti–O"}, {"frequency_cm-1": 709, "symmetry": "Bg", "allowed_in": "Raman", "gruneisen_parameter": null, "slope_cm-1_per_GPa": null, "kinetic_energy_and_motion": "O 93%; stretches Ti–O and Ge–O"}, {"frequency_cm-1": 752, "symmetry": "Eu", "allowed_in": "infrared", "gruneisen_parameter": null, "slope_cm-1_per_GPa": null, "kinetic_energy_and_motion": "O 90%; stretches Ti–O and Ge–O"}, {"frequency_cm-1": 777, "symmetry": "Bg", "allowed_in": "Raman", "gruneisen_parameter": null, "slope_cm-1_per_GPa": null, "kinetic_energy_and_motion": "O 75%, Ti 24%; stretches Ti–O"}, {"frequency_cm-1": 837, "symmetry": "Ag", "allowed_in": "Raman", "gruneisen_parameter": null, "slope_cm-1_per_GPa": null, "kinetic_energy_and_motion": "O 82%, Ti 17%; stretches Ti–O"}], "bulk_modulus_GPa": 39, "percent_change_of_axes_for_1_percent_of_volume": {"a": 0.51, "c": -0.01}}, "ground_state": {"method": "r²SCAN+U+rVV10", "program": "dft", "energy_above_hull_meV_per_atom": 195, "magnetic_order": "none"}, "notes_on_the_results": {"notes": ["An imaginary frequency means that in r²SCAN+U+rVV10 the crystal would distort along that vibration. Moving the atoms along the vibration at 177i cm⁻¹ would lower the space group to I4.", "No shift counts as a value, since the structure is unstable as calculated.", "Its harmonic spectrum, by frozen waves, has a mode of 177i cm⁻¹ at Γ, so the crystal may distort at 0 K, and all of this is for the undistorted structure.", "The remaining notes are on the crystal's structure and ground state.", "Another structure of this formula, one from the Materials Project in space group R-3, lies 76 meV per atom below the crystal."]}, "run_times": {"this_property": ["r²SCAN+U+rVV10 relaxation in a fixed cell, 5 runs (20 atoms, 135 k-points): from 7 s (1 step) to 23 s (7 steps) on 16 vCPUs (AMD EPYC), summing to 73 s.", "r²SCAN+U+rVV10 finite-difference Γ-point phonons with their ground state, 3 runs (20 atoms, 81 k-points): 90 s to 1.9 min each on 16 vCPUs (AMD EPYC), summing to 5.0 min.", "Together these used 1.7 vCPU-hours."]}}